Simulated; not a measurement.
{"formula": "CaLa2SnO6", "space_group": "R-3", "property": "dielectric response", "method": {"name": "r²SCAN perturbation theory, at 0 K", "program": "dft", "known_error": "In our tests against measurements, in r²SCAN, electronic permittivities of main-group and closed-shell compounds were typically 4% too high (65 crystals), and static ones from 20 to 40 were 16% off (20, mostly measured at room temperature)."}, "notes": ["The indices and the reflectance, at normal incidence, hold well below the gap and above the vibrations, and the polarisability is by Clausius and Mossotti's relation. A single permittivity is a mean over directions, and the single index and the reflectance follow from the mean electronic permittivity. The principal indices are listed lowest first, and the birefringence is their spread.", "Tensors have x along a and y in the plane of a and b, and a Born tensor is that of the atom at its site's listed position, with a row for each direction of the field.", "The listed frequencies are harmonic, at Γ and transverse, with each degenerate set given once. Stability away from Γ wasn't calculated.", "The values leave out spin–orbit coupling.", "The remaining notes are on the crystal's structure and ground state.", "The gap in r²SCAN is typically 20 to 30% too narrow, by our tests."], "structure": {"cell": {"a": 5.954, "c": 14.149}, "sites": [["Ca", "3a", 0, 0, 0], ["La", "6c", 0, 0, 0.2634], ["Sn", "3b", 0, 0, 0.5], ["O", "18f", 0.0324, 0.4108, 0.2522]], "relaxed_in": "r²SCAN", "starting_structure": "a calculated one from the Materials Project"}, "values": {"static_permittivity": 28.4, "electronic_permittivity": 4.15, "ionic_permittivity": 24.2, "refractive_index": 2.04, "principal_refractive_indices": [1.983, 2.062, 2.062], "birefringence": 0.08, "reflectance_below_the_gap": 0.116, "electronic_polarisability_Å3_per_formula_unit": 17.7, "static_permittivity_tensor": [[21.0, 0, 0], [0, 21.0, 0], [0, 0, 43.1]], "electronic_permittivity_tensor": [[4.25, 0, 0], [0, 4.25, 0], [0, 0, 3.93]], "born_charges_e": [{"site": "Ca", "mean": 2.46, "tensor": [[2.67, 0, 0], [0, 2.67, 0], [0, 0, 2.04]]}, {"site": "La", "mean": 4.08, "tensor": [[4.41, 0.12, 0], [-0.12, 4.41, 0], [0, 0, 3.43]]}, {"site": "Sn", "mean": 4.0, "tensor": [[3.87, -0.39, 0], [0.39, 3.87, 0], [0, 0, 4.27]]}, {"site": "O", "mean": -2.44, "tensor": [[-2.18, 0.05, 0.1], [0, -2.95, 0.17], [0.06, 0.25, -2.19]]}], "infrared_active_frequencies_cm-1": [94, 125, 215, 239, 278, 290, 344, 418, 558, 558], "permittivity_that_each_adds": [11.5, 6.35, 0.21, 1.04, 0.14, 0.33, 3.96, 0.16, 0.32, 0.18], "other_optical_frequencies_cm-1": [90, 95, 202, 336, 361, 402, 481, 649], "highest_polar_longitudinal_frequency_cm-1": 647}, "ground_state": {"method": "r²SCAN", "program": "dft", "energy_above_hull_meV_per_atom": 32, "magnetic_order": "none"}, "notes_on_the_results": {"notes": ["Of the 24.2 that the ions add to the mean permittivity, 11.5 comes from the vibration at 94 cm⁻¹ (kinetic energy 48% O and 41% La), 6.35 from that at 125 cm⁻¹ (55% O, 28% La and 16% Sn) and 3.96 from that at 344 cm⁻¹ (80% O and 12% Sn). The polar vibrations' mean frequency, weighted by what each adds and taken over inverse squares, is 117 cm⁻¹.", "The lowest optical vibration's kinetic energy is 97% La, and the highest one's 100% O.", "The structure's symmetry forbids piezoelectricity.", "The remaining notes are on the crystal's structure and ground state.", "The crystal lies 32 meV per atom above another structure of this formula, one from our own calculations in space group P2_1/c."]}, "run_times": {"this_property": ["r²SCAN DFPT Γ-point phonons, permittivity and Born charges with their ground state (10 atoms, 4×4×4 k-mesh, further k-points of its own for the field's response): 16 s on 16 vCPUs (AMD EPYC)."]}}